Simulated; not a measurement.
{"step": "HI* + Cl* → HCl* + I*", "covered_by": "Cl*, 6 in the cell, or 5.9 a nm²", "face": "Ru(0001)", "about": "Part of a network of reactions for the thermal atomic layer deposition of Ru on itself. The slab was cut from the crystal at rev-vdW-DF2's lattice (a = 2.711, c = 4.276 Å), and is 6.4 Å thick, with its lowest 50% of atoms held. In rev-vdW-DF2's tests of this slab with Cl, CO and an adatom, a finer k-mesh than the energies' moved an energy of adsorption by up to 0.01 eV (0.5%), a wider cell (where the site was the same) by 0.01 eV (0.6%), and more held layers by 0.07 eV (3.3%), where the percentages are of those energies' mean size.", "method": "Plane-wave PAW DFT in our DFT code. rev-vdW-DF2 made the structures and vibrations, from starts that learned potentials proposed, and r²SCAN+rVV10, optB88-vdW and RPBE are single points on those structures. optB88-vdW is close kin to rev-vdW-DF2, so their agreement shows little. RPBE has no dispersion, so it binds large fragments too weakly, to the slab and to each other. A star marks what is adsorbed. Energies are electronic, with no zero-point energy unless they say so. PET-MAD ran with D3 dispersion. The slab is Ru64, with its lowest 32 atoms held, in a cell of 1.02 nm² by 22.5 Å, with a dipole correction. Its k-mesh is 2×2 shifted for structures and 3×3 shifted for energies, which are extrapolated from a Gaussian smearing of 0.2 eV. Each energy had a search for lower electronic states. rev-vdW-DF2's also tested for a magnet, and the other methods have spin only where it found one. In a bond or a structure the slab's atoms are marked (s) and the layer's (l), and z is from the slab's highest atom under the layer alone. Atoms count as bonded within 1.22 times the sum of their covalent radii plus 0.1 Å, and hollows of different stacking aren't told apart. Wavenumbers are with the slab held still, so by the reduced mass the stretch of a bond to one of its atoms is too low, by up to about half where that atom is much the lighter. The layer is held still too, so the stretch of a heavy atom's bond to one of its light atoms can be several times too low. The layer's copies are spectators, and whatever the equation names is added to them. Every structure has that same count, which stay whole on the slab but are arranged anew, and its energy is taken against the layer alone, as its own search arranged it, which needn't be the lowest way. What is added can squeeze the spectators into the rest of a small cell, which can cost more than on a wide face at this coverage. Only a metal atom that is added, bare or in a complex, may bond to spectators, and not if one of its ligands is their like. Any other bond to one counts as another species, and so as another step. Whether such a layer would form, or last at a process's temperature, isn't tested here. Each reactant and product is at its lowest found, in a cell of its own with the whole layer.", "the_layer_alone_in_rev-vdW-DF2": {"copies_by_their_bonds": {"Cl to 3 Ru": 4, "Cl to 2 Ru": 2}}, "search": "The learned potential PET-MAD began 18 scans and 40 guesses with the bonds half made, tried tops in 64 further arrangements of the spectators, and refined the lowest. DFT tried 3 of its lowest paths, and a lower one may exist. Moves between sites, of the spectators too, are taken to be faster than the step.", "known_errors": ["Against 15 barriers of small molecules on Ru, Rh, Ir and NiAl, derived from measurements (three are those of functionals that match molecular beams, one of them RPBE), the mean absolute error was 0.41 eV (46% of the mean size) in rev-vdW-DF2, 0.50 (55%) in r²SCAN+rVV10, 0.35 (39%) in optB88-vdW and 0.16 (18%) in RPBE. On average rev-vdW-DF2 put the 7 from the gas 0.56 eV (77%) too low, the 5 splittings on the surface 0.29 eV (31%) too low and the 3 recombinations 0.28 eV (22%) too high. In rev-vdW-DF2, 29 differences between them of over 0.2 eV (0.87 on average) were 58% off, and 86% had the right sign. So rev-vdW-DF2 missed our pass mark (0.2 eV and 25%, with differences under 50% off and 85% right in sign). RPBE met it. Trends between faces are barely tested. No measured case had a halogen, a precursor or a large ligand, or was on Mo or a silicide.", "That check is of clean faces. Among spectators only two values were checked, water's binding among O on Ru and CO's barrier to burning among O on Rh (with 0.44 of a layer, against the measured 0.5), and the mean absolute error was 0.18 eV (20% of the mean size) in rev-vdW-DF2, 0.33 (37%) in r²SCAN+rVV10, 0.18 (21%) in optB88-vdW and 0.27 (30%) in RPBE. These are too few for a pass.", "A lower arrangement may exist. A fragment that is no step's reactant has seldom had such a start.", "Of 161 random states and tops on covered faces, a search twice as long from another seed found one lower by over 0.1 eV for 29 (18%), by 1.12 eV at most, and only a higher one for 25. It found one for 1 of the 2 that had none.", "In 14 random cases with no spin in the narrower cells, VASP's r²SCAN+rVV10 gave the saddles' heights over their two ends within 0.008 eV of this program's on average (1.0% of their mean size), and 0.04 eV at worst."], "outcome": "The top is a saddle that was converged on DFT's forces, with a negative curvature along its mode. DFT relaxations from its two sides gave the structures before and after it. Those could stop at 0.05 eV/Å, so either may be a shelf and no true minimum. It's the highest point of a path of several stages, not all of which DFT followed.", "top_above_the_reactants_eV": {"covered": {"rev-vdW-DF2": 0.62, "r²SCAN+rVV10": 0.65, "optB88-vdW": 0.66, "RPBE": 0.77, "range": "0.15 eV, 22% of their mean size (0.04 eV without RPBE)"}}, "top_above_the_products_eV": {"covered": {"rev-vdW-DF2": 1.14, "r²SCAN+rVV10": 1.21, "optB88-vdW": 1.16, "RPBE": 1.31, "range": "0.17 eV, 14% of their mean size (0.07 eV without RPBE)"}}, "reaction_energy_eV": {"covered": {"rev-vdW-DF2": -0.52, "r²SCAN+rVV10": -0.56, "optB88-vdW": -0.5, "RPBE": -0.54, "range": "0.06 eV, 11% of their mean size (0.06 eV without RPBE)", "signs": "agree"}}, "rates": {"about": "By transition-state theory, at kT/h over the highest in free energy of the top and the two sides, with no tunnelling, diffusion or count of equivalent paths. Where two fragments meet, a constant is per site, and is to be multiplied by both coverages. The adsorbate's atoms vibrate harmonically on a rigid slab, with imaginary modes and those under 50 cm⁻¹ raised to that, which understates the entropy of what is loosely bound. They leave out the layer's own vibrations and the entropy of its arrangements.", "°C": [200, 300, 400], "forward": {"rev-vdW-DF2_zero_point_change_to_the_top_eV": -0.01, "rev-vdW-DF2_prefactor_over_the_top_at_300_°C_per_s": "1.8e+12", "log10_rate_constant_per_s": {"rev-vdW-DF2": [5.8, 6.9, 7.7], "r²SCAN+rVV10": [5.5, 6.7, 7.5], "optB88-vdW": [5.4, 6.6, 7.4], "RPBE": [4.2, 5.6, 6.6], "range": [1.6, 1.3, 1.1], "range_without_RPBE": [0.4, 0.3, 0.3]}}, "backward": {"rev-vdW-DF2_zero_point_change_to_the_top_eV": -0.05, "rev-vdW-DF2_prefactor_over_the_top_at_300_°C_per_s": "3.8e+12", "log10_rate_constant_per_s": {"rev-vdW-DF2": [1.0, 3.0, 4.5], "r²SCAN+rVV10": [0.2, 2.4, 3.9], "optB88-vdW": [0.8, 2.9, 4.3], "RPBE": [-0.9, 1.5, 3.2], "range": [1.9, 1.5, 1.3], "range_without_RPBE": [0.8, 0.6, 0.6]}}}, "in_rev-vdW-DF2": {"apart": {"HI*": "I to 1 Ru", "Cl*": "Cl to 2 Ru", "HCl*": "Cl to 1 Ru", "I*": "I to 3 Ru"}, "along_the_path": {"before": {"eV_against_the_top_on_the_structures_mesh": -0.02, "parting_I1–H2_Å": 1.65, "forming_H2–Cl3_Å": 2.55, "bonded": "I to 1 Ru; Cl to 2 Ru"}, "top": {"eV_against_the_top_on_the_structures_mesh": 0.0, "parting_I1–H2_Å": 1.69, "forming_H2–Cl3_Å": 2.11, "bonded": "I to 1 Ru; Cl to 2 Ru"}, "after": {"eV_against_the_top_on_the_structures_mesh": -0.18, "parting_I1–H2_Å": 2.12, "forming_H2–Cl3_Å": 1.41, "bonded": "I to 1 Ru; Cl to 1 Ru"}}, "at_the_top": {"bonds_to_the_slab_Å": {"I1–Ru(s)": [2.73], "Cl3–Ru(s)": [2.4, 2.79]}, "own_bonds_Å": {"I1–H2": 1.69}, "bader_charge_e": -0.26, "bader_charges_e": {"I1": 0.15, "H2": 0.05, "Cl3": -0.47}, "work_function_eV": {"the_layer_alone": 5.26, "with_it": 5.29}, "wavenumbers_cm-1": "10i 50 56 99 126 233 312 512 1686", "to_the_nearest_spectators_Å": ["Cl3–Cl(l) 3.29", "Cl3–Cl(l) 3.33", "Cl3–Cl(l) 3.56"], "structure_Å": "I1 0.00 0.00 2.75; H2 -0.88 -1.43 2.90; Cl3 -1.86 -3.15 2.19; Ru(s) -0.04 0.05 0.03; Ru(s) -1.41 -2.34 -0.02; Ru(s) -2.74 -4.64 -0.01; Cl(l) -4.07 -0.73 1.92; Cl(l) 1.38 -3.84 1.93; Cl(l) -4.44 -5.60 1.99"}}, "doubts": ["Some of these results are doubtful; see the notes after them."], "notes_on_the_results": {"doubts": ["Past the top the new bond has formed, but the products are still joined. DFT didn't follow the rest of the way, so the barrier may be too low."]}, "run_times": ["a search for a fragment's layers with the learned potential PET-MAD (77 atoms): 969 s on 16 vCPUs (AMD EPYC).", "anneals by molecular dynamics, and relaxations with a learned potential, and not DFT (70 atoms): 92 s on one shared H100.", "relaxations with a learned potential, and not DFT (70 atoms): 1 s on one shared H100.", "rev-vdW-DF2 relaxation of a slab in our DFT code, 4 runs (70 atoms): 33 to 39 s each on 16 vCPUs (AMD EPYC).", "rev-vdW-DF2 single point on a slab in our DFT code, with a search for lower electronic states, 3 runs (70 to 73 atoms): 41 to 271 s each on 16 vCPUs (AMD EPYC, Intel Xeon).", "a search for a fragment's poses with the learned potential PET-MAD (66 atoms): 152 s on 16 vCPUs (AMD EPYC).", "a search for a step's saddles with the learned potential PET-MAD, 2 runs (67 to 73 atoms): 1,155 to 1,514 s each on 16 vCPUs (AMD EPYC).", "a search for a fragment's poses among spectators with the learned potential PET-MAD (72 atoms): 334 s on 16 vCPUs (Intel Xeon).", "rev-vdW-DF2 search for a saddle and its ends in our DFT code, with the learned potential PET-MAD choosing the steps (73 atoms): 2,241 s on 16 vCPUs (Intel Xeon).", "r²SCAN+rVV10 single point on a slab in our DFT code, with a search for lower electronic states, 2 runs (70 to 73 atoms): 159 s each on 16 vCPUs (AMD EPYC, Intel Xeon).", "optB88-vdW single point on a slab in our DFT code, with a search for lower electronic states, 2 runs (70 to 73 atoms): 43 to 65 s each on 16 vCPUs (AMD EPYC, Intel Xeon).", "RPBE single point on a slab in our DFT code, with a search for lower electronic states, 2 runs (70 to 73 atoms): 26 to 49 s each on 16 vCPUs (AMD EPYC).", "rev-vdW-DF2 force constants of an adsorbate by finite differences in our DFT code (73 atoms): 306 s on 16 vCPUs (Intel Xeon)."]}